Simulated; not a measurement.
{"subject": "Segregation of Cu in place of Al to the Σ7 (321)[-111] symmetric tilt boundary of NiAl (CsCl type)", "series": ["Guests in place of Al at the Σ7 (321)[-111] symmetric tilt boundary of NiAl (CsCl type), in which the guest changes", "Cu in place of Al at the grain boundaries of NiAl (CsCl type), in which the boundary changes"], "method": "Plane-wave PAW r²SCAN, at a cutoff of 480 eV, with no spin–orbit coupling, zero-point energy or entropy. The periodic cell has 204 sites and one guest for every 0.92 nm² of the boundary, 9.1 Å from its images. Its size is fixed, and its second boundary, whose atoms are held, is 13.2 Å away. The learned potential PET-MAD proposed forms at the boundary from 57 starts. r²SCAN relaxed 7 of those forms, mostly the likeliest to be lowest. The perfect crystal, in a cell of 128 sites, was searched likewise. Throughout, the perfect crystal included, the guest replaces one Al atom. It may prefer another sort of site, which isn't compared here. A guest beside a vacancy wasn't tried, and a large one may lie lower there. Relaxations ran to 0.015 eV/Å, looser than the program's default, on 4 k-points with a Gaussian smearing of 0.25 eV. Each energy is a single point on 24 k-points, at a smearing of 0.15 eV, with a search for lower electronic states, extrapolated to no smearing. In those the program solves a few k-points and interpolates to the rest, which isn't its default, and the search's trials take a coarser mesh. The other cells' meshes are about as dense. The other methods are such single points on r²SCAN's lowest structures, scaled to their own volume of NiAl: PBEsol (360 eV, lengths × 0.9993) and RPBE (360 eV, lengths × 1.0186). Neighbours are an element's atoms up to 1.25 times as far as its nearest. A Bader charge is left out where the program warned that the basins are ill-defined. A segregation energy is a form's energy less that of the guest's lowest form in the perfect crystal, so a negative one means that the boundary binds it. Whether the guest would dissolve or precipitate isn't tested.", "known_errors": "In our tests on 6 cases in conducting compounds, twice the area moved the lowest segregation energy by 0.03 eV on average (3% of the mean size, and at most 0.05 eV), and the change in the work of separation by 0.02 eV on average (2% of the mean size, and at most 0.03 eV). Harder searches on other potentials found a form over 0.05 eV lower, in the bulk or at the boundary, in 1 of 20 random cases, and on the faces in 1 of 20. The wider cells were of NiAl, RuAl and TiN, the searches were in those, ZrN and TaN, and neither had a silicide or an antisite.", "lab_check": "Too few measurements could be compared to pass or fail our segregation energies in conducting compounds. Against the only one, a loosely measured free energy in NiAl, r²SCAN bound the guest too strongly, by 438% of the measured size.", "clean_boundary": {"method": "r²SCAN", "crystal": "CsCl type", "sigma": 7, "disorientation_deg": 38.21, "energy_J_m2": 1.101, "excess_volume_A": 0.23, "work_of_separation_J_m2": 3.0, "roomiest_hole_radius_A": 1.91, "roomiest_hole_radius_in_the_bulk_A": 1.6, "repeat_in_coincidence_cells": 1, "found_by": "A search of 787 trials on interatomic potentials, ranked by the learned PET-MAD, varied the grains' slide, the boundary's number of atoms and its repeat, at the crystal's composition. r²SCAN relaxed the lowest candidates, and this is the lowest of those that ended soundly, or the simplest that ties with it."}, "in_the_perfect_crystal": [{"form": "in place of Al", "r²SCAN": {"site_without_the_guest": {"neighbours": "8 Ni at a mean 2.48 Å and 6 Al at a mean 2.86 Å", "Voronoi_volume_A3": 11.7}, "guest_to_neighbours_A": {"Ni": [2.5, 2.5, 2.51, 2.51, 2.51, 2.51, 2.51, 2.51], "Al": [2.82, 2.82, 2.82, 2.82, 2.82, 2.82]}, "guest_Voronoi_volume_A3": 11.9, "largest_move_of_the_host_A": 0.04, "guest_Bader_charge_e": -0.11}}], "at_the_boundary": [{"form": "in place of Al, 2.1 Å from the plane", "such_places_per_nm2": 3.26, "r²SCAN": {"site_without_the_guest": {"neighbours": "7 Ni at a mean 2.46 Å and 6 Al at a mean 2.81 Å", "Voronoi_volume_A3": 11.9}, "guest_to_neighbours_A": {"Ni": [2.43, 2.46, 2.49, 2.5, 2.52, 2.55, 2.58], "Al": [2.51, 2.65, 2.7, 2.78, 2.81, 2.94]}, "guest_Voronoi_volume_A3": 11.9, "largest_move_of_the_host_A": 0.12, "guest_Bader_charge_e": -0.33, "segregation_energy_eV": -0.37}}, {"form": "in place of Al, 1.5 Å from the plane (the tightest site)", "such_places_per_nm2": 3.26, "r²SCAN": {"site_without_the_guest": {"neighbours": "7 Ni at a mean 2.41 Å and 5 Al at a mean 2.74 Å", "Voronoi_volume_A3": 11.3}, "guest_to_neighbours_A": {"Ni": [2.37, 2.39, 2.42, 2.45, 2.47, 2.49, 2.52], "Al": [2.52, 2.61, 2.62, 2.75, 2.85]}, "guest_Voronoi_volume_A3": 11.4, "largest_move_of_the_host_A": 0.34, "guest_Bader_charge_e": -0.43, "segregation_energy_eV": -0.28}}, {"form": "in place of Al, 0.5 Å from the plane", "such_places_per_nm2": 3.26, "r²SCAN": {"site_without_the_guest": {"neighbours": "7 Ni at a mean 2.47 Å and 6 Al at a mean 2.85 Å", "Voronoi_volume_A3": 12.1}, "guest_to_neighbours_A": {"Ni": [2.45, 2.47, 2.49, 2.51, 2.54, 2.55, 2.63], "Al": [2.53, 2.71, 2.74, 2.83, 2.87, 3.05]}, "guest_Voronoi_volume_A3": 12.3, "largest_move_of_the_host_A": 0.41, "guest_Bader_charge_e": -0.29, "segregation_energy_eV": -0.22}}, {"form": "in place of Al, 0.6 Å from the plane", "such_places_per_nm2": 3.26, "r²SCAN": {"site_without_the_guest": {"neighbours": "7 Ni at a mean 2.46 Å and 6 Al at a mean 2.88 Å", "Voronoi_volume_A3": 12.3}, "guest_to_neighbours_A": {"Ni": [2.39, 2.42, 2.48, 2.51, 2.52, 2.53, 2.61], "Al": [2.55, 2.69, 2.7, 2.77, 3.05]}, "guest_Voronoi_volume_A3": 12.3, "largest_move_of_the_host_A": 0.12, "guest_Bader_charge_e": -0.28, "segregation_energy_eV": -0.12}}, {"form": "in place of Al, 1.8 Å from the plane (the roomiest site)", "such_places_per_nm2": 3.26, "r²SCAN": {"site_without_the_guest": {"neighbours": "7 Ni at a mean 2.55 Å and 7 Al at a mean 2.99 Å", "Voronoi_volume_A3": 13.5}, "guest_to_neighbours_A": {"Ni": [2.5, 2.51, 2.52, 2.61, 2.61, 2.63, 2.7], "Al": [2.62, 2.69, 2.79, 2.84, 3.14, 3.19]}, "guest_Voronoi_volume_A3": 13.5, "largest_move_of_the_host_A": 0.14, "guest_Bader_charge_e": -0.11, "segregation_energy_eV": -0.07}}, {"form": "in place of Al, 2.8 Å from the plane", "such_places_per_nm2": 3.26, "r²SCAN": {"site_without_the_guest": {"neighbours": "8 Ni at a mean 2.50 Å and 6 Al at a mean 2.87 Å", "Voronoi_volume_A3": 12.0}, "guest_to_neighbours_A": {"Ni": [2.47, 2.48, 2.53, 2.53, 2.55, 2.57, 2.67, 2.69], "Al": [2.66, 2.68, 2.7, 2.77, 2.89, 3.12]}, "guest_Voronoi_volume_A3": 12.3, "largest_move_of_the_host_A": 0.5, "segregation_energy_eV": -0.04}}], "lowest_form": {"segregation_energy_eV": {"r²SCAN": -0.37, "PBEsol": -0.36, "RPBE": -0.32}, "agreement": "The methods agree on the sign. In r²SCAN, PBEsol and RPBE the boundary binds the guest. They span 0.05 eV, or 14% of the largest."}, "cohesion": {"method": "The cell is parted at the weakest cut that was found for the clean boundary (others may be as weak) by 13 Å of vacuum, with a dipole correction, and relaxed. The change in the work of separation is the guest's energy on the faces less that in its lowest form at the boundary (Rice and Wang's measure), so a positive one strengthens it and a negative one embrittles it. This is ideal brittle parting, with no plasticity, and it matters only as far as the guest gathers there. r²SCAN relaxed 5 of the potential's forms on the faces.", "lab_check": "Too few measurements could be compared to pass or fail our changes to cohesion in conducting compounds. r²SCAN had the right sign for 0 of 2 guests that mechanical tests find to strengthen NiAl's boundaries, or for 2 of 2 with the guest left where the cut finds it. No other compound was checked.", "with_the_guest_in_its_lowest_form_on_or_just_under_either_face": {"form": "in place of Al, in the outermost plane of a face that ends in Al and Ni", "r²SCAN": {"site_without_the_guest": {"neighbours": "5 Ni at a mean 2.47 Å and 3 Al at a mean 2.82 Å"}, "guest_to_neighbours_A": {"Ni": [2.39, 2.44, 2.49, 2.5, 2.55], "Al": [2.67, 2.72, 2.78]}, "largest_move_of_the_host_A": 0.07, "guest_Bader_charge_e": -0.16, "change_in_work_function_eV": 0.0, "segregation_energy_eV": 0.03}, "change_in_work_of_separation_eV_per_guest": {"r²SCAN": 0.4, "PBEsol": 0.44, "RPBE": 0.22}, "at_this_coverage": {"r²SCAN": {"J_m2": 0.07, "percent_of_the_clean_work": 2.3}}, "agreement": "The methods agree on the sign. In r²SCAN, PBEsol and RPBE it raises the work of separation of the boundary. They span 0.22 eV, or 50% of the largest."}, "with_the_guest_left_where_that_cut_finds_it": "That cut misses the guest, which stays 1.4 Å under a face."}, "structure": {"about": "The lowest form at the boundary, relaxed in r²SCAN, in Å, from the guest outwards. The boundary is normal to z.", "cell": [[8.267, -6.186, 0.0], [6.614, 6.186, 0.0], [0.0, 0.0, 26.488]], "atoms": "Cu 0.00 0.00 0.00; Ni 0.77 1.77 1.48; Ni -2.46 0.02 -0.04; Ni -0.98 -1.75 -1.47; Ni -0.93 -0.47 2.28; Al -0.25 0.44 -2.46; Ni 0.68 -2.32 0.72; Ni 2.55 0.04 -0.03; Ni -1.00 2.19 -0.92; Al 1.49 -1.68 -1.41; Al 1.54 -0.46 2.17; Al 1.48 2.16 -0.94; Al -1.69 1.73 1.43; Al -1.77 -2.24 0.71; Ni 2.29 0.46 -2.51; Ni -2.69 0.45 -2.54; Ni 0.58 -1.51 -3.59; Al 3.18 -2.26 0.71; Al 3.24 1.77 1.48; Al -0.13 3.93 0.71; Al -0.10 1.31 3.77; Al -0.11 -2.68 3.01; Al -3.39 -0.47 2.22; Al -0.15 -4.00 -1.00; Al -3.45 -1.75 -1.46; Ni 0.73 2.46 -3.36; Al -3.47 2.19 -1.01; Al -1.92 -1.56 -3.60; Ni 4.01 -1.69 -1.46; Ni 3.99 2.15 -0.88; Ni 2.37 1.29 3.76; Ni 0.70 -0.89 4.50; Ni 2.36 -2.66 2.98; Ni 4.03 -0.46 2.27; Ni -0.94 3.50 2.98; Ni -2.58 1.30 3.75; Ni 2.33 -4.02 -0.89; Ni -2.62 3.89 0.69; Ni -0.88 -4.43 1.45; Ni -4.18 1.76 1.44; Ni -2.59 -2.67 2.99; Ni 0.70 4.49 -1.46; Al 1.55 3.51 3.01; Ni -4.27 -2.28 0.70; Al -1.81 2.41 -3.87; Al 1.59 -4.43 1.47; Al 4.93 -0.01 0.05; Al 3.04 -1.56 -3.59; Al -1.77 -0.90 4.54; Al -4.99 -0.01 0.04; Ni -1.06 0.28 -4.89; Al -1.79 4.46 -1.46; Al 1.40 0.38 -4.82; Ni -0.92 -3.71 -3.46; Al 4.71 0.49 -2.56; Al 3.12 2.41 -3.91; Al 3.19 -0.91 4.54; Al 1.48 -3.77 -3.90; Al -3.41 3.51 3.00; Al -5.21 0.49 -2.57; Al -0.25 4.62 -3.60; Ni -4.39 -1.51 -3.60; Ni -4.22 2.47 -3.50; Al -3.55 0.36 -4.84; Al -0.33 -2.02 -5.69; Ni 0.76 3.08 5.32; Ni 0.73 -4.89 3.77; Ni 0.84 -6.16 -0.02; Ni -0.89 -3.10 5.32; Ni -0.93 0.83 6.10; Ni 3.88 0.27 -4.91; Ni -4.26 -0.89 4.51; Al 4.86 1.32 3.78; Ni 0.63 -5.74 -2.54; Al 1.57 -3.11 5.26; Al 1.55 0.87 6.06; Ni -5.89 -0.46 2.27; Al -1.73 3.07 5.26; Ni 2.09 -1.97 -5.72; Al -5.06 1.32 3.77; Al -0.25 2.04 -6.35; Ni -2.87 -1.98 -5.73; Ni 5.53 -1.51 -3.60; Al 3.23 3.07 5.26; Al 6.53 -0.47 2.23; Al -0.12 5.28 4.55; Al -3.41 0.87 6.05; Al -0.14 -1.36 6.87; Ni 2.27 2.00 -6.42; Ni 0.54 -0.15 -7.12; Al 1.32 4.16 -5.70; Ni -1.22 4.22 -5.73; Ni -2.69 2.01 -6.40; Ni 5.66 -0.89 4.52; Ni 2.30 -1.33 6.82; Ni 4.03 0.83 6.10; Ni 4.06 -3.10 5.31; Al -1.94 -0.19 -7.16; Ni -2.66 -1.33 6.82; Al 4.62 -2.02 -5.69; Ni 0.62 -4.18 -6.40; Ni -6.03 0.27 -4.91; Al 3.02 -0.20 -7.17; Al 6.36 0.37 -4.84; Al -0.06 2.70 7.55; Al -0.10 -5.32 6.06; Al 4.71 2.04 -6.35; Ni -2.48 2.64 7.51; Ni 2.48 2.64 7.51; Ni 0.83 -3.54 7.51; Ni -1.15 -2.41 -7.92; Ni 0.68 0.39 8.33; Ni -4.42 -0.16 -7.14; Al 1.34 -2.40 -7.97; Ni -1.01 4.85 6.82; Al -5.21 2.04 -6.35; Al -1.71 -3.49 7.55; Al 4.82 -1.37 6.88; Ni -5.89 0.83 6.10; Al -1.80 0.29 8.40; Al -5.10 -1.37 6.88; Ni 0.50 3.77 -7.92; Ni -1.09 1.56 -8.71; Al 3.25 -3.49 7.55; Al 1.38 1.58 -8.69; Al 3.16 0.30 8.40; Ni 5.50 -0.16 -7.14; Al -1.97 3.78 -7.98; Al -3.62 -2.40 -7.98; Ni 3.81 -2.41 -7.92; Ni -4.28 0.39 8.32; Al -0.29 -0.65 -9.46; Al -3.57 1.58 -8.68; Al 1.43 -1.74 9.33; Ni 3.87 1.56 -8.71; Ni 2.20 -0.64 -9.46; Al -0.27 -4.61 -8.69; Ni -2.76 -0.63 -9.46; Ni -0.97 2.17 9.64; Al -6.90 -0.19 -7.18; Al 1.52 2.22 9.64; Ni -1.13 -1.81 9.79; Ni 5.64 0.39 8.33; Ni 2.22 -4.63 -8.71; Al -3.53 -1.74 9.33; Al -0.13 -3.97 9.64; Al -3.44 2.22 9.64; Al -1.87 4.44 9.33; Al 4.67 -0.65 -9.47; Ni 0.55 -2.84 -10.25; Ni 3.99 2.17 9.64; Ni 3.83 -1.81 9.79; Al -0.15 0.18 10.68; Ni 2.34 -4.01 9.64; Ni 0.52 4.38 9.79; Al -0.28 3.34 -10.23; Al -6.76 0.30 8.40; Al -1.93 -2.84 -10.23; Al -5.25 -0.65 -9.46; Ni 2.28 0.21 10.71; Ni 2.21 3.34 -10.25; Ni -1.11 5.55 -9.46; Ni 0.55 1.13 -10.97; Ni -2.68 0.21 10.71; Al 3.03 -2.84 -10.23; Ni -2.75 3.34 -10.25; Al -1.94 1.14 -11.01; Al 3.02 1.14 -11.01; Al 4.81 0.18 10.68; Al -5.11 0.18 10.68; Ni -4.41 1.13 -10.96; Al 1.35 -1.09 -11.77; Ni -1.14 -1.09 -11.80; Ni 0.57 2.36 11.78; Al -1.90 2.40 11.78; Al 1.36 -5.05 -11.01; Ni 0.63 -5.98 10.71; Ni 5.51 1.13 -10.96; Al -3.61 -1.09 -11.77; Al 3.06 2.40 11.78; Ni -1.08 -3.83 11.78; Ni 3.82 -1.09 -11.80; Al 1.40 -3.78 11.78; Ni 0.60 -1.48 12.35; Al -1.88 -1.52 12.25; Al 3.08 -1.52 12.25; Ni -4.39 2.36 11.78; Ni 0.51 5.10 -11.80; Ni -1.06 2.95 -12.55; Al 1.41 2.92 -12.53; Al -0.25 -3.27 -12.53; Al -1.95 5.10 -11.77; Al -0.23 4.66 12.25; Ni 2.25 -3.23 -12.55; Ni -4.36 -1.48 12.35; Al -0.33 0.68 -13.19; Ni -2.71 -3.23 -12.55; Al -3.55 2.92 -12.53; Ni 2.11 0.64 13.23; Ni -2.85 0.64 13.23; Ni 5.56 -1.48 12.35; Al 4.64 0.68 -13.19; Al -5.29 0.68 -13.19; Ni 0.46 -5.55 13.23"}, "run_times": ["relaxations with the learned potential PET-MAD, which propose the guest's sites, 3 runs (128 to 204 atoms): 65 to 370 s each on 16 vCPUs (AMD EPYC, Intel Xeon).", "r²SCAN relaxation, 2 runs (128 atoms): 86 to 162 s each on 8 vCPUs (AMD EPYC).", "r²SCAN single point, with a search for lower electronic states, in the DFT code, 4 runs (128 to 204 atoms): 30 to 73 s each on one H200.", "PBEsol stresses of the perfect crystal, for its lattice, in the DFT code (2 atoms): 5 s on 16 vCPUs (AMD EPYC).", "PBEsol single point, with a search for lower electronic states, in the DFT code, 3 runs (128 to 204 atoms): 26 to 28 s each on one H200.", "PBEsol single point, with a search for lower electronic states, in the DFT code (128 atoms): 56 s on 16 vCPUs (AMD EPYC).", "RPBE stresses of the perfect crystal, for its lattice, in the DFT code (2 atoms): 7 s on 16 vCPUs (AMD EPYC).", "RPBE single point, with a search for lower electronic states, in the DFT code, 3 runs (128 to 204 atoms): 21 to 34 s each on one H200.", "RPBE single point, with a search for lower electronic states, in the DFT code (128 atoms): 88 s on 16 vCPUs (AMD EPYC).", "r²SCAN relaxation, 2 runs (204 atoms): 14 s each on one H200.", "r²SCAN relaxation, 9 runs (204 atoms): 147 to 460 s each on 16 vCPUs (AMD EPYC, Intel Xeon).", "r²SCAN single point, with a search for lower electronic states, in the DFT code, 6 runs (204 atoms): 880 to 4,303 s each on 16 vCPUs (Intel Xeon).", "PBEsol single point, with a search for lower electronic states, in the DFT code, 3 runs (204 atoms): 35 to 39 s each on one H100.", "RPBE single point, with a search for lower electronic states, in the DFT code, 3 runs (204 atoms): 35 to 40 s each on one H100.", "r²SCAN relaxation, 6 runs (204 atoms): 15 to 20 s each on one H100.", "r²SCAN single point, with a search for lower electronic states, in the DFT code, 3 runs (204 atoms): 83 to 87 s each on one H100."]}